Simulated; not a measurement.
{"formula": "Ho5Ni2In4", "space_group": "Pbam", "property": "orbital make-up of the electronic states", "method": {"name": "r²SCAN, with Löwdin's projections of the states", "program": "our DFT code", "known_error": "In our tests on 61 crystals, our DFT code and VASP agreed within 0.05 eV on a centre and 1 point on a share nine times in ten, but another choice of orbitals often changes a share by 10 to 60% of itself, and typically moves a centre by 0.1 eV, or by 0.3 for an early metal's d and 0.7 for a metal's p."}, "notes": ["Our DFT code projects the states on free atoms' orbitals, made orthogonal by Löwdin's method, and our own script averages over energy, so counts and shares are approximate.", "A shell's centre is the mean energy of the middle 80% of its filled states, over all its element's atoms, and its marks are the means around their 10% and 90% points. Its count includes its share of the bonds, so a formally empty shell has one too.", "Energies are from the Fermi level, and states are counted down to −12 eV, or −17 for Ho 5d, In 5s and In 5p. A shell may have gaps between its marks, so its centre is a mean and needn't be a level. Weight in a distant band can pull a mark far out, and the centre too.", "Densities of states are of both spins, and are converged to about 5%, except beside narrow peaks and in dips. Those at the Fermi level are averaged over about 0.1 eV, so beside a steep edge they take in its tail.", "The rest of the states lies in shells that aren't named, such as most elements' outer s, or in no orbital, as between the atoms. Most metals' empty p shells aren't projected on, so their neighbours' counts and shares take in part of that weight.", "The d shell of Ho is wide enough to take in part of the neighbours' states, so its weight in the filled states and at the Fermi level can be too high.", "These states are calculated without spin–orbit coupling, which would split In 5p.", "The remaining notes are on the crystal's structure and ground state.", "Ho is calculated as trivalent, with its 4f electrons held in the core, so their moment and levels are left out. Its PAW file is pslibrary's, regenerated with an added f projector that was set by agreement with VASP."], "structure": {"cell": {"a": 7.885, "b": 17.77, "c": 3.569}, "sites": [["Ho", "2a", 0, 0, 0], ["Ho", "4g", 0.116, 0.4124, 0], ["Ho", "4g", 0.2463, 0.222, 0], ["Ni", "4h", 0.0256, 0.3045, 0.5], ["In", "4h", 0.0719, 0.8479, 0.5], ["In", "4h", 0.2069, 0.5701, 0.5]], "relaxed_in": "r²SCAN", "starting_structure": "a calculated one from the Materials Project"}, "values": {"filled_shells": {"Ho 5d": {"electrons_per_atom": 2.2, "centre_eV": -2.12, "lower_mark_eV": -5.3, "upper_mark_eV": -0.4}, "Ni 3d": {"electrons_per_atom": 8.9, "centre_eV": -1.96, "lower_mark_eV": -2.6, "upper_mark_eV": -1.2}, "In 5s": {"electrons_per_atom": 1.1, "centre_eV": -5.93, "lower_mark_eV": -7.6, "upper_mark_eV": -2.9}, "In 5p": {"electrons_per_atom": 2.3, "centre_eV": -2.28, "lower_mark_eV": -5.4, "upper_mark_eV": -0.6}}, "states_at_the_fermi_level_per_eV_per_atom": 0.6, "mean_states_per_eV_per_atom_in_ranges_from_the_fermi_level": {"−1.5 to 0 eV": 0.7, "−0.3 to 0 eV": 0.46, "0 to 0.3 eV": 0.57, "0 to 1.5 eV": 0.59}, "shares_at_the_fermi_level_percent": {"Ho 5d": 57, "In 5p": 22, "Ni 3d": 9, "In 5s": 2, "the rest": 10}, "states_at_the_fermi_level_per_eV_per_atom_of_its_element": {"Ho 5d": 0.75, "Ni 3d": 0.28, "In 5s": 0.031, "In 5p": 0.37}}, "ground_state": {"method": "r²SCAN", "program": "our DFT code", "energy_above_hull_meV_per_atom": 1, "magnetic_order_without_4f_moments": "none"}, "notes_on_the_results": {"notes": ["Within 1.5 eV of the Fermi level the density of states, per eV and atom and averaged over about 0.1 eV, is highest (1.12) at −1.35 eV. It stays above half of that from −2.93 to −0.73 eV, which reaches beyond those 1.5 eV. Within 1.5 eV of the Fermi level it is lowest (0.42) at −0.20 eV."]}, "run_times": {"this_property": ["Our DFT code, r²SCAN single point with density of states (22 atoms, 150 k-points, 648-point k-mesh for the density of states): 2.3 min on 16 vCPUs (AMD EPYC)."]}}